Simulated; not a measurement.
{"formula": "FeP2", "space_group": "Pnnm", "property": "point defect", "of": {"defect": "S on P's site"}, "method": {"name": "HSE06 supercell at one k-point, with the atoms held where r²SCAN left them after a search in PBEsol, and corrected for its size", "program": "VASP 6.6.1, with our DFT code for the band gap and the permittivities, and pydefect 0.10.1 for the correction"}, "notes": ["Charges from +1 to −1 were calculated, in a supercell of 72 atoms whose images lie 9.9 Å apart. There, at one mean-value k-point, away from Γ, VASP relaxed ten defect structures with PBEsol, and then, with r²SCAN, the best at each charge that the defect held. A relaxation stops, often at its first step in the second functional, once it is predicted to gain under 4 meV more in the first or 8 meV in the second, and that gain is counted. One that runs out of steps may have up to 50 meV left. The size correction (after Kumagai and Oba) uses a static permittivity of 27 to 37 by axis.", "Only the nearest neighbours are listed, so longer bonds may be left out.", "HSE06 may make the gap of a non-magnetic compound of Fe far too wide, as it does pyrite's by over 1 eV, so levels may lie nearer one edge or both than is given."], "caution": "Some of these results are doubtful; see the notes after them.", "structure": {"cell": {"a": 4.928, "b": 5.633, "c": 2.718}, "sites": [["Fe", "2a", 0, 0, 0], ["P", "4g", 0.1713, 0.3692, 0]], "relaxed_in": "r²SCAN", "starting_structure": "a calculated one from the Materials Project"}, "values": {"host_band_gap_eV": 1.57}, "ground_state": {"method": "r²SCAN", "program": "our DFT code", "energy_above_hull_meV_per_atom": 0, "magnetic_order": "none"}, "notes_on_the_results": {"notes": ["VASP then ran HSE06 on two of the defect's structures and on the perfect cell, with the atoms held. Those are the states that were stable in r²SCAN or might become so, and the hybrid hasn't tested any other charge. The valence-band top is the perfect cell's highest level, moved by r²SCAN's step from its k-point to the true top, and the gap of 1.6 eV is HSE06's by our DFT code.", "A carrier that is widely spread in r²SCAN isn't shown to be localised in the hybrid. In so small a cell its exchange with itself and the size correction then make its level too deep, so that isn't settled.", "As the Fermi level rises through the gap, the defect's charge seems to go from +1 to 0. (+1/0) isn't settled, and came out 0.70 eV above the valence-band top and 0.87 eV below the conduction-band bottom. No negative state was found to be stable in the gap.", "Counting from the valence-band top, the study from r²SCAN's energies, in the same gap, has (+1/0) not settled.", "At a charge of +1, it has 3 Fe at 2.19 to 2.25 Å and 3 P at 2.28 to 2.78 Å, where P had 3 Fe at 2.24 Å and 3 P at 2.24 to 2.72 Å. At a charge of 0, with one unpaired electron, it has 3 Fe at 2.19 to 2.26 Å and 3 P at 2.27 to 2.78 Å, where P had 3 Fe at 2.24 Å and 3 P at 2.24 to 2.72 Å.", "At a charge of 0, HSE06 leaves a force of 1.3 eV/Å, net of any in the perfect cell, on an atom, so that state might gain up to some tenths of an eV by relaxing.", "At a charge of 0 the host's own atoms have taken moments in the hybrid, which the runs without spin lack. That can make it far too stable, so these levels and energies can't be trusted. Not every starting structure settled in the search for a distortion that traps an electron at a charge of +1, so a lower state at a charge of 0 may have been missed. At a charge of −1 the extra electrons spread widely from each of the search's usual starting structures that settled in PBEsol, whose conduction band lies too low. So four distorted starting structures were relaxed again at a k-point where that band lies 0.29 eV higher. None gave a settled structure with those electrons localised in the gap. A DX centre isn't ruled out.", "The remaining notes are on the crystal's structure and ground state.", "At its size, the gap in r²SCAN is typically 20 to 40% too narrow, by our tests, and can be under half the real one."], "on_the_method": {"known_error": "Twenty donors' levels were 0.13 eV from measured ones on average, but the eight deeper than 0.1 eV were 0.3 off and the worst 1.2."}}, "run_times": {"this_property": ["Our DFT code, r²SCAN single point (6 atoms, 108 k-points): 5 s on 4 vCPUs (AMD EPYC).", "Our DFT code, HSE06 single point with band energies (6 atoms, 250 k-points, bands at 5 k-points): 66 s on 16 vCPUs (AMD EPYC).", "Our DFT code, r²SCAN single point with band energies (6 atoms, 270 k-points, bands at 4 k-points): 5 s on 4 vCPUs (AMD EPYC).", "Our DFT code, r²SCAN DFPT Γ-point phonons, permittivity and Born charges with their ground state (6 atoms, 320 k-points, further k-points of its own for the field's response): 24 s on 16 vCPUs (AMD EPYC).", "pydefect, finite-size charge corrections, 10 runs: 2 s each on 4 vCPUs, summing to 20 s.", "Its runs, timed or not, include those on the perfect crystal, and the semilocal search for the defect's structures."]}}